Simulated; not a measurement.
{"formula": "ZnGa2SiAs4", "space_group": "I-42m", "property": "surface energy and band edges", "of": {"face": "(1 0 1)", "terminations": ["As, with Ga at 0.58 Å beneath it as cut", "Zn, with As at 0.68 Å beneath it as cut"]}, "method": {"name": "r²SCAN on a slab", "program": "dft"}, "notes": ["The cut breaks 5.7 Ga–As (2.45 Å) and 5.7 Zn–As (2.45 Å) bonds per nm², for the two new faces together.", "The slab's two sides differ, so its energy and stress are their means, and any pair of numbers is in the order of the terminations.", "The slab is bare and stoichiometric. A learned potential (PET-OMat) chose its cut.", "The remaining notes are on the crystal's structure and ground state.", "The gap in r²SCAN is typically 20 to 30% too narrow, by our tests."], "caution": "Some of these results are doubtful; see the notes after them.", "structure": {"cell": {"a": 5.637, "c": 11.126}, "sites": [["Zn", "2a", 0, 0, 0], ["Ga", "4d", 0, 0.5, 0.25], ["Si", "2b", 0, 0, 0.5], ["As", "8i", 0.2435, 0.2435, 0.3781]], "relaxed_in": "r²SCAN", "starting_structure": "a calculated one from the Alexandria database", "slab": {"atoms": 64, "thickness_A": 20.1, "surface_cell": {"a": 6.84, "b": 10.51, "gamma": 102.1}}}, "values": {"mean_surface_energy_J_per_m2": null, "ionisation_energy_eV": null, "electron_affinity_eV": null}, "ground_state": {"method": "r²SCAN", "program": "dft", "energy_above_hull_meV_per_atom": 1, "magnetic_order": "none"}, "notes_on_the_results": {"notes": ["As cut, the slab has an electric field inside, from a polar cut or from charge that passes between its sides, and it wasn't relaxed. Another termination of this face needn't have one. Such a field tilts a slab's levels, and makes its energy depend on its thickness. So its figures are unreliable, and none is given as a value."], "on_the_method": {"known_error": "None applies, since it gives no value."}}, "run_times": {"this_property": ["The learned potential PET-OMat, first guess at the structure, which DFT may not use (8 atoms): 8 s on 4 vCPUs (AMD EPYC).", "The learned potential PET-OMat, screening and relaxations of candidate slabs, 3 runs (at most 128 atoms): from 57 s (1 face) to 4.1 min (13 faces) on 16 vCPUs (AMD EPYC), summing to 6.1 min.", "r²SCAN single point, 14 runs: from 21 s (16 atoms, 105 k-points) to 5.1 min (64 atoms, 48 k-points, cell with vacuum) on 16 vCPUs (AMD EPYC), summing to 20 min.", "r²SCAN single point, 10 runs: from 9 s (8 atoms, 63 k-points) to 43 s (48 atoms, 3 k-points, cell with vacuum) on 4 vCPUs (AMD EPYC), summing to 3.9 min.", "r²SCAN relaxation in a fixed cell, 8 runs (cell with vacuum): from 9 s (32 atoms, 9 k-points, 2 steps) to 2.4 min (64 atoms, 12 k-points, 7 steps) on 16 vCPUs (AMD EPYC), summing to 7.2 min.", "r²SCAN single point with band energies, 4 runs (cell with vacuum): from 36 s (32 atoms, 16 k-points, bands at 28 k-points) to 2.6 min (64 atoms, 15 k-points, bands at 17 k-points) on 16 vCPUs (AMD EPYC), summing to 6.0 min.", "r²SCAN single point with band energies, 2 runs (8 atoms, bands at 1 k-point): 8 s (75 k-points) and 9 s (5×5×5 k-mesh) on 4 vCPUs (AMD EPYC).", "HSE06 single point with band energies (8 atoms, 5×5×5 k-mesh, bands at 3 k-points): 36 s on 16 vCPUs (AMD EPYC).", "HSE06 single point, 4 runs (cell with vacuum): from 4.6 min (24 atoms, 9 k-points) to 43 min (48 atoms, 6 k-points) on 16 vCPUs (AMD EPYC), summing to 98 min.", "Together these used 37 vCPU-hours.", "These runs were for 5 cuts of its faces together."]}}